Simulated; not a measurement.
{"formula": "Tl2CuCrBr6", "space_group": "Fm-3m", "property": "relaxed structure and formation energy", "method": {"name": "r²SCAN+U+rVV10 (U = 1 eV on Cr)", "program": "our DFT code", "known_error": "On oxides and halides with a U in our tests, it missed measured formation enthalpies by 0.03 eV per atom and volumes by 2% on average. Its competing phases and elements may have used any of our builds. Put on one zero, their energies agreed within 0.13 meV per atom in nine of ten, but about one magnetic run in fifty ended in another state."}, "notes": ["A learned potential took the relaxation's first steps, and DFT finished it. No distortion of lower symmetry was looked for, except any that an order of spins or orbitals brings, so the crystal may be unstable against one.", "The values with spin–orbit coupling rest on a further run, with no atom moved and the spins started along c. All the others leave it out. In our tests on six compounds, our DFT code and VASP differed by 0.01 eV per atom on average in the coupling's effect on the formation energy.", "The hull is built from a list of measured and predicted phases of these elements, in the same method. Most of those were relaxed by a learned potential and then loosely by DFT, which in a few left the potential's cell as it was.", "The energies of the metals with a U, and of O₂, F₂ and Cl₂, each have a shift that is fitted to measured formation enthalpies.", "The formation energy is relative to hcp Tl, fcc Cu, Cr's fitted energy and solid Br₂.", "Our list of phases has no other structure of this formula, so none was compared.", "r²SCAN binds monovalent Cu in halides too weakly against divalent Cu and the metal, by 0.3 to 0.5 eV for each Cu atom in our tests against measurement. So it makes the real CuCl, CuBr and CuI unstable, and halides with less Cu too stable.", "Its gap is called direct or indirect in the zone of the magnetic cell, which is twice as large as the crystal's primitive cell and folds its bands.", "In our tests on five chlorides and bromides, the gap in r²SCAN with a U was up to 1.5 eV too narrow.", "r²SCAN+U+rVV10 can choose the wrong magnetic order, or give one to a crystal that really has none."], "caution": "Some of these results are doubtful; see the notes after them.", "structure": {"cell": {"a": 10.228}, "sites": [["Tl", "8c", 0.25, 0.25, 0.25], ["Cu", "4a", 0, 0, 0], ["Cr", "4b", 0.5, 0.5, 0.5], ["Br", "24e", 0.2526, 0, 0]], "relaxed_in": "r²SCAN+U+rVV10 (U = 1 eV on Cr)", "before_relaxation": {"source": "a calculated one from the Open Quantum Materials Database", "space_group": "Fm-3m", "cell": {"a": 10.391}, "sites": [["Tl", "8c", 0.25, 0.25, 0.25], ["Cu", "4a", 0, 0, 0], ["Cr", "4b", 0.5, 0.5, 0.5], ["Br", "24e", 0.2544, 0, 0]]}}, "values": {"formation_energy_eV_per_atom": -0.821, "energy_above_hull_meV_per_atom": 39, "band_gap_eV": 0.71, "gap_is_direct": false, "least_direct_gap_eV": 1.11, "density_g_per_cm3": 6.23, "volume_Å3_per_atom": 26.75, "magnetic_order": "antiferromagnetic", "kind_of_order_is_decided_in_this_method": true, "net_moment_μB_per_formula_unit": 0.0, "formation_energy_with_spin_orbit_eV_per_atom": -0.781, "band_gap_with_spin_orbit_eV": 0.69, "dimensions_of_bonding": 3, "is_polar": false, "nearest_neighbours_Å": {"Cr–Br": 2.53, "Cu–Br": 2.58, "Tl–Br": 3.62}, "neighbours": {"Tl": "12 Br at 3.62 Å [TlBr₁₂ cuboctahedron]", "Cu": "6 Br at 2.58 Å [CuBr₆ octahedron]", "Cr": "6 Br at 2.53 Å [CrBr₆ octahedron]", "Br": "1 Cr at 2.53 Å, 1 Cu at 2.58 Å (Cr–Br–Cu 180°) and 4 Tl at 3.62 Å"}, "lowest_mixture_of_other_formulas": [{"formula": "Tl3Cr2Br9", "space_group": "P6_3/m", "share_of_atoms": 0.7, "formation_energy_eV_per_atom": -0.99, "structure_is_by_analogy": true}, {"formula": "Tl2CuBr3", "space_group": "Pnnm", "share_of_atoms": 0.15, "formation_energy_eV_per_atom": -0.763, "structure_is_by_analogy": true}, {"formula": "Cu3Br4", "space_group": "P-43m", "share_of_atoms": 0.131, "formation_energy_eV_per_atom": -0.405, "structure_is_from": "OQMD"}, {"formula": "Cu", "share_of_atoms": 0.019}], "energy_above_that_mixture_meV_per_atom": 39}, "notes_on_the_results": {"notes": ["Through its 12 Br, Tl shares faces with 6 Tl, 4 Cu and 4 Cr, and corners with 12 Tl. Through its 6 Br, Cu shares faces with 8 Tl, and corners with 6 Cr. Through its 6 Br, Cr shares faces with 8 Tl, and corners with 6 Cu.", "In its magnetic order, a distortion strains the crystal by up to 0.5% and shifts atoms by up to 0.02 Å, which is averaged out in the structure that is given.", "Occupations of the d shells' natural orbitals, out of 1 for each spin, with U = 1 eV on Cr: Cr, majority 0.99 × 3, 0.49, 0.48 and minority 0.22, 0.21, 0.07 × 3."]}, "run_times": {"relaxation_and_ground_state": ["The learned potential PET-OMat, first guess at the structure, which DFT may not use (10 atoms): 12 s on 4 vCPUs (AMD EPYC).", "Our DFT code, r²SCAN+U+rVV10 single point, 10 runs (spin-polarised): from 12 s (10 atoms, 4×4×4 k-mesh, light settings) to 38 s (20 atoms, 32 k-points, light settings) on 4 vCPUs (Intel Xeon), summing to 3.6 min.", "Our DFT code, r²SCAN+U+rVV10 single point (20 atoms, 32 k-points, spin-polarised, light settings): 11 s on 16 vCPUs (Intel Xeon).", "Our DFT code, r²SCAN+U+rVV10 search for the lowest filling of the orbitals (10 atoms, 2×2×2 k-mesh, spin-polarised, light settings): 21 s on 4 vCPUs (Intel Xeon).", "Our DFT code, r²SCAN+U+rVV10 relaxation, 4 runs (spin-polarised): from 7 s (10 atoms, 4×4×4 k-mesh, 5 steps) to 33 s (20 atoms, 108 k-points, 5 steps) on 16 vCPUs, summing to 60 s.", "Our DFT code, r²SCAN+U+rVV10 single point with band energies, 3 runs (20 atoms, spin-polarised): from 19 s (36 k-points, bands at 10 k-points) to 57 s (108 k-points, bands at 45 k-points) on 16 vCPUs (Intel Xeon), summing to 1.7 min.", "Our DFT code, r²SCAN+U+rVV10+SOC single point with band energies (20 atoms, 36 k-points, bands at 10 k-points): 48 s on 16 vCPUs (Intel Xeon).", "Together these used 75 vCPU-minutes."]}}